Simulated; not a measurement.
{"film": "amorphous TiSi₂O₆", "guest": "Cs", "method": "Plane-wave PAW DFT in our DFT code, at Γ, in fixed periodic cells with one added atom of the guest. Many starts were proposed by a learned potential, and r²SCAN found every structure here, with a cutoff of 330 eV, coarse grids and a held total spin. Energies are single points at those structures, with a free spin and the program's search for lower electronic states, in r²SCAN, r²SCAN+rVV10 and PBEsol at 570 eV, and in HSE06 and DD-PBE0 at 510 eV. (The cutoffs are smooth, and the program's warnings quote their upper ends, 10% higher.) Another method may prefer another site, spin or path than r²SCAN's. DD-PBE0 is PBE0 with 1/ε∞ of exact exchange, here 0.37. A full shell with a wide gap was tested for a magnetic state only in r²SCAN. There is no spin–orbit coupling, and no thermal or zero-point term. A cell's highest filled and lowest empty Kohn–Sham levels are given where they lie at the guest, shifted for its images, which can put them outside the gap.", "cells": "The film is modelled by 5 periodic cells, with no surface, which were chosen from 8 for a low energy and a wide gap. They were quenched from the melt, with springs to keep hot anions from pairing: 3 by the learned potential NEP89, under 1 GPa, at a median of about 10 K/ps and 2 by the learned potential PET-MAD-S 1.6 at a median of about 300 K/ps. The learned potential PET-MAD-S 1.6 then annealed each briefly and kept whichever of 210 or more local disturbances lowered it, and r²SCAN+rVV10 relaxed it to zero stress. This record uses 2 of them.", "check_against_measurements": "We found no measured energy of solution or charge level to check these against. Ten ions' bonds in silica, two silicate glasses and As₂Se₃ were a mean of 3.7% from those in X-ray absorption, and mostly too long, which missed our mark of 3%. The measured ions have compensating charges nearby, which these lack, and six are in a glass of another composition.", "known_errors": "Cells scatter by a median 0.14 eV, and in 10 trials another seed's first search moved the stablest energy by a mean of 0.15 eV (each about 6% of a typical one), and at worst by 0.65 eV. In cells four times as large, 9 energies at charge +1 moved by a mean of 0.02 eV (about 1%), 16 at +2 by 0.10 eV (2%), and 10 at higher charges by 0.25 eV (5%), and at worst by 0.53 eV. About a tenth of charged sites have a potential that is centred away from the guest, and can be further off. VASP's r²SCAN, at the same structures, differed from 21 energies of solution by a mean of 0.04 eV (1.5%). A search twice as hard found a site over 0.1 eV lower for 16 of 81 charges, and ended that much higher for 3. Real films have rarer and deeper sites, and other defects, than a few small cells do, and their density may differ.", "film_alone": {"atoms_in_a_cell": {"O": 72, "Si": 24, "Ti": 12}, "density_g_per_cm3": 2.47, "r²SCAN_permittivity_at_Γ_as_a_median_of_three_cells": {"static": 5.7, "optical": 2.7}, "gap_at_Γ_eV": {"r²SCAN": 3.78, "r²SCAN+rVV10": 3.78, "PBEsol": 3.38, "HSE06": 5.08, "DD-PBE0": 7.1}}, "definitions": "An energy of solution is that of moving one atom from its own crystal (bcc Cs, relaxed in each semilocal method on a dense mesh), or from the vacuum, to the lowest site found in a cell. Any electrons go to or from the middle of that method's gap. A real contact sets another Fermi level, and each eV higher adds the charge × 1 eV, so a negative energy needn't mean that the metal dissolves. A charge is the whole cell's, and needn't be the guest's oxidation state. Its images are corrected by Kumagai and Oba's scheme. Charges from 0 to +1 were tried. A learned potential relaxed over 100 starts in a cell, in its voids and its bonds, and at each charge r²SCAN relaxed the lowest few and some others. The guest replaces no atom, so a slow reaction with the film could end lower. A charge has values only if r²SCAN leaves no loose electron, hole or spin in the film in at least half of the cells, though the film's own bonds may take up or give a pair of electrons. A level under 0 or over the gap lies in a band. Two of the film's atoms count as bonded up to 0.33 Å over their covalent radii's sum, unless both are Si, Ge, B or P and they share two or more N, O or C neighbours. A bond is listed as broken or made only if their distance also changes by over 0.5 Å, and a metal's contacts with metals, Si or Ge aren't listed.", "stablest_charge_at_mid-gap": {"r²SCAN": "+1", "r²SCAN+rVV10": "+1", "PBEsol": "+1", "HSE06": "+1", "DD-PBE0": "+1"}, "its_mean_energy_of_solution_eV": {"from_its_crystal": {"r²SCAN": -3.89, "r²SCAN+rVV10": -4.18, "PBEsol": -3.52}, "from_the_free_atom": {"r²SCAN": -4.56, "r²SCAN+rVV10": -4.95, "PBEsol": -4.3, "HSE06": -4.31, "DD-PBE0": -4.54}}, "references'_moments_μB": {"the_free_atom": 1.0}, "methods_agree_on": {"the_sign_from_its_crystal": true, "the_sign_from_the_free_atom": true}, "by_charge": {"+1": {"mean_from_its_crystal_eV": {"r²SCAN": -3.89, "r²SCAN+rVV10": -4.18, "PBEsol": -3.52}, "mean_from_the_free_atom_eV": {"r²SCAN": -4.56, "r²SCAN+rVV10": -4.95, "PBEsol": -4.3, "HSE06": -4.31, "DD-PBE0": -4.54}, "r²SCAN_lowest_sites": {"cell 1": {"from_its_crystal_eV": -3.72, "charge_correction_in_that_eV": 0.34, "film's_bonds_changed": {"made": {"Ti–O": 1}}, "neighbours_Å": "O 3.02, O 3.19, O 3.19, O 3.20, O 3.21, O 3.25, O 3.29, O 3.32, O 3.40, O 3.43, O 3.44, O 3.50", "guest's_Bader_charge_e": 0.91, "cell's_moment_μB": 0, "atoms_within_3.6_Å_of_the_guest_xyz": "O -2.16 1.82 1.06; O 1.91 -2.37 0.95; O -1.88 -0.20 -2.57; O 2.51 -0.02 1.99; O -0.88 0.64 3.03; O -1.52 -2.85 0.42; O -0.48 -1.91 2.64; O 0.61 -3.02 -1.23; O 0.39 1.65 -2.94; O 2.09 2.43 1.22; O 2.64 1.32 -1.76; O 0.96 3.22 -0.99"}, "cell 2": {"from_its_crystal_eV": -4.06, "charge_correction_in_that_eV": 0.38, "film's_bonds_changed": "none", "neighbours_Å": "O 3.08, O 3.19, O 3.20, O 3.25, O 3.41, O 3.42, O 3.45, O 3.52", "guest's_Bader_charge_e": 0.93, "cell's_moment_μB": 0, "atoms_within_3.6_Å_of_the_guest_xyz": "O -0.45 -0.76 2.95; O 1.16 2.97 0.06; O 0.27 -0.68 -3.12; O 3.24 0.25 -0.24; O 0.15 -3.11 1.38; O -1.23 1.55 -2.79; O 1.00 1.52 2.93; O -3.22 1.30 0.58"}}}}, "charges_with_no_value": {"0": "In r²SCAN an electron lies in the film, away from the guest, in most or all of the cells."}, "run_times": ["the guest's starting places, by geometry alone, 2 runs: 7 to 9 s each on 4 vCPUs (AMD EPYC 9755).", "relaxations with a learned potential, and not DFT, 8 runs (109 atoms): 5 to 36 s each on one shared H100.", "relaxations at each charge, in r²SCAN at the searches' cutoff, in our DFT code, 2 runs (109 atoms): 34 to 42 s each on one H100.", "single points in r²SCAN, then r²SCAN+rVV10, then PBEsol, with the search for lower states, in our DFT code, 4 runs (108 to 109 atoms): 96 to 153 s each on 8 vCPUs (AMD EPYC, AMD EPYC 9755).", "single points in HSE06, then DD-PBE0, with the search for lower states, in our DFT code, 2 runs (108 atoms): 19 to 23 s each on one H200.", "single points in HSE06, then DD-PBE0, with the search for lower states, in our DFT code, 2 runs (109 atoms): 16 to 18 s each on one H100.", "relaxations of the film with the guest taken out, in r²SCAN at the searches' cutoff, in our DFT code, 2 runs (108 atoms): 46 to 47 s each on 4 vCPUs (AMD EPYC 9755).", "single points in r²SCAN, with the search for lower states, in our DFT code (108 atoms): 114 s on 8 vCPUs (AMD EPYC 9755).", "the free atom in r²SCAN, in our DFT code (1 atoms): 30 s on 8 vCPUs (AMD EPYC).", "the free atom in r²SCAN+rVV10, in our DFT code (1 atoms): 37 s on 8 vCPUs (AMD EPYC).", "the free atom in PBEsol, in our DFT code (1 atoms): 22 s on 8 vCPUs (AMD EPYC).", "the free atom in HSE06, in our DFT code (1 atoms): 32 s on 8 vCPUs (AMD EPYC).", "the free atom in DD-PBE0, in our DFT code (1 atoms): 77 s on 8 vCPUs (AMD EPYC 9755).", "the guest's own crystal, relaxed in r²SCAN, in our DFT code (1 atoms): 26 s on 8 vCPUs (AMD EPYC).", "the guest's own crystal, relaxed in r²SCAN+rVV10, in our DFT code (1 atoms): 19 s on 8 vCPUs (AMD EPYC).", "the guest's own crystal, relaxed in PBEsol, in our DFT code (1 atoms): 12 s on 8 vCPUs (AMD EPYC)."]}